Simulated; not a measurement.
{"series": "A molecule breaks one of a surface atom's bonds (the etchant: H₂O; the proton's relay: none; the surface: Si(111), with one H on each top Si atom; the site: 1; the bond: to *Si (a back bond); the atom's bonds to the solid: 3)", "what_changes": "the atom's end groups", "about": "These values are gathered from the members' own records, and the series may have further members that aren't given here. A pair of members is compared in the methods that have both. The methods disagree on it if two put it in opposite orders, each by more than any stated margin, and it's otherwise too close to tell if one is within that margin. Signs are counted likewise. A percentage is null where the mean size is within the margin. Agreement between methods doesn't show that they're right.", "quantities": [{"quantity": "the barrier from the lowest earlier minimum on the surface to the saddle, in eV", "methods_and_checks": ["Plane-wave PAW DFT on slabs in the DFT code, with no zero-point terms. A learned potential proposed the structures, r²SCAN+rVV10 converged them, and any other method is a single point on those. Where 17 saddles from the same search were set against experiments, mostly for small molecules on silicon and metals, r²SCAN+rVV10's energy from the gas was off by 0.38 eV on average (70% of their mean size), and too low in 16. Against seven measured activation energies of eliminations from silanes, halodisilanes and germanes in the gas, r²SCAN+rVV10 with zero-point terms was off by 0.18 eV on average (8%), and missed our mark on the changes between like reactions (0.28 eV off, or about 100% of their mean size). On those molecules ωB97M-V (7%) and CCSD(T) (5%) met our marks. The highest step of one atom's removal didn't predict the measured activation energies of eight whole etches of Si and SiO₂, and missed our mark. Three of those, all by halogens or their atoms, had a stage for which no path to a stable product was found, and the other five were off by 0.8 eV on average (about 80%). RPBE has no dispersion term, so can put a state that dispersion binds, as it does a large adsorbed molecule, far too high. The methods' agreement is therefore also counted without it. A value “on a cluster” is a hybrid's on the slab, corrected to the named method on a cluster that is cut from it, and so isn't independent of that hybrid's."], "members": [{"member": "F", "r²SCAN+rVV10": 1.63, "CCSD(T) on a cluster": 1.93, "HSE06-D3(BJ)": 1.8, "rev-vdW-DF2": 1.65, "RPBE": 1.99, "ωB97M-V": 1.8}, {"member": "H", "r²SCAN+rVV10": 1.76, "CCSD(T) on a cluster": 2.05, "HSE06-D3(BJ)": 1.86, "rev-vdW-DF2": 1.73, "RPBE": 2.0, "ωB97M-V": 1.92}], "agreement": {"margin": 0.03, "all methods but CCSD(T) on a cluster and RPBE": {"on_each_member's_sign": {"agree": 2, "disagree": 0}, "on_each_pair's_order": {"agree": 1, "disagree": 0}}, "all methods": {"on_each_member's_sign": {"agree": 2, "disagree": 0}, "on_each_pair's_order": {"agree": 0, "disagree": 0, "too_close_to_tell": 1}}, "HSE06-D3(BJ) against r²SCAN+rVV10": {"on_each_member's_sign": {"agree": 2, "disagree": 0}, "on_each_pair's_order": {"agree": 1, "disagree": 0}, "mean_difference": 0.135, "mean_absolute_difference_as_percent_of_the_mean_size": 8.0, "mean_absolute_difference_in_changes_between_members_as_percent_of_their_mean_size": 53.8}, "rev-vdW-DF2 against r²SCAN+rVV10": {"on_each_member's_sign": {"agree": 2, "disagree": 0}, "on_each_pair's_order": {"agree": 1, "disagree": 0}, "mean_difference": -0.005, "mean_absolute_difference_as_percent_of_the_mean_size": 1.5, "mean_absolute_difference_in_changes_between_members_as_percent_of_their_mean_size": 38.5}, "ωB97M-V against r²SCAN+rVV10": {"on_each_member's_sign": {"agree": 2, "disagree": 0}, "on_each_pair's_order": {"agree": 1, "disagree": 0}, "mean_difference": 0.165, "mean_absolute_difference_as_percent_of_the_mean_size": 9.7, "mean_absolute_difference_in_changes_between_members_as_percent_of_their_mean_size": 7.7}, "CCSD(T) on a cluster against r²SCAN+rVV10": {"on_each_member's_sign": {"agree": 2, "disagree": 0}, "on_each_pair's_order": {"agree": 1, "disagree": 0}, "mean_difference": 0.295, "mean_absolute_difference_as_percent_of_the_mean_size": 17.4, "mean_absolute_difference_in_changes_between_members_as_percent_of_their_mean_size": 7.7}, "RPBE against r²SCAN+rVV10": {"on_each_member's_sign": {"agree": 2, "disagree": 0}, "on_each_pair's_order": {"agree": 0, "disagree": 0, "too_close_to_tell": 1}, "mean_difference": 0.3, "mean_absolute_difference_as_percent_of_the_mean_size": 17.7, "mean_absolute_difference_in_changes_between_members_as_percent_of_their_mean_size": 92.3}}}, {"quantity": "the largest rise on the whole way from the reactants to the products, any desorption included, in eV", "methods_and_checks": ["Plane-wave PAW DFT on slabs in the DFT code, with no zero-point terms. A learned potential proposed the structures, r²SCAN+rVV10 converged them, and any other method is a single point on those. Where 17 saddles from the same search were set against experiments, mostly for small molecules on silicon and metals, r²SCAN+rVV10's energy from the gas was off by 0.38 eV on average (70% of their mean size), and too low in 16. Against seven measured activation energies of eliminations from silanes, halodisilanes and germanes in the gas, r²SCAN+rVV10 with zero-point terms was off by 0.18 eV on average (8%), and missed our mark on the changes between like reactions (0.28 eV off, or about 100% of their mean size). On those molecules ωB97M-V (7%) and CCSD(T) (5%) met our marks. The highest step of one atom's removal didn't predict the measured activation energies of eight whole etches of Si and SiO₂, and missed our mark. Three of those, all by halogens or their atoms, had a stage for which no path to a stable product was found, and the other five were off by 0.8 eV on average (about 80%). RPBE has no dispersion term, so can put a state that dispersion binds, as it does a large adsorbed molecule, far too high. The methods' agreement is therefore also counted without it. A value “on a cluster” is a hybrid's on the slab, corrected to the named method on a cluster that is cut from it, and so isn't independent of that hybrid's."], "members": [{"member": "F", "r²SCAN+rVV10": 1.63, "CCSD(T) on a cluster": 1.93, "HSE06-D3(BJ)": 1.8, "rev-vdW-DF2": 1.65, "RPBE": 1.99, "ωB97M-V": 1.8}, {"member": "H", "r²SCAN+rVV10": 1.76, "CCSD(T) on a cluster": 2.05, "HSE06-D3(BJ)": 1.86, "rev-vdW-DF2": 1.73, "RPBE": 2.09, "ωB97M-V": 1.92}], "agreement": {"margin": 0.03, "all methods but CCSD(T) on a cluster and RPBE": {"on_each_member's_sign": {"agree": 2, "disagree": 0}, "on_each_pair's_order": {"agree": 1, "disagree": 0}}, "all methods": {"on_each_member's_sign": {"agree": 2, "disagree": 0}, "on_each_pair's_order": {"agree": 1, "disagree": 0}}, "HSE06-D3(BJ) against r²SCAN+rVV10": {"on_each_member's_sign": {"agree": 2, "disagree": 0}, "on_each_pair's_order": {"agree": 1, "disagree": 0}, "mean_difference": 0.135, "mean_absolute_difference_as_percent_of_the_mean_size": 8.0, "mean_absolute_difference_in_changes_between_members_as_percent_of_their_mean_size": 53.8}, "rev-vdW-DF2 against r²SCAN+rVV10": {"on_each_member's_sign": {"agree": 2, "disagree": 0}, "on_each_pair's_order": {"agree": 1, "disagree": 0}, "mean_difference": -0.005, "mean_absolute_difference_as_percent_of_the_mean_size": 1.5, "mean_absolute_difference_in_changes_between_members_as_percent_of_their_mean_size": 38.5}, "ωB97M-V against r²SCAN+rVV10": {"on_each_member's_sign": {"agree": 2, "disagree": 0}, "on_each_pair's_order": {"agree": 1, "disagree": 0}, "mean_difference": 0.165, "mean_absolute_difference_as_percent_of_the_mean_size": 9.7, "mean_absolute_difference_in_changes_between_members_as_percent_of_their_mean_size": 7.7}, "CCSD(T) on a cluster against r²SCAN+rVV10": {"on_each_member's_sign": {"agree": 2, "disagree": 0}, "on_each_pair's_order": {"agree": 1, "disagree": 0}, "mean_difference": 0.295, "mean_absolute_difference_as_percent_of_the_mean_size": 17.4, "mean_absolute_difference_in_changes_between_members_as_percent_of_their_mean_size": 7.7}, "RPBE against r²SCAN+rVV10": {"on_each_member's_sign": {"agree": 2, "disagree": 0}, "on_each_pair's_order": {"agree": 1, "disagree": 0}, "mean_difference": 0.345, "mean_absolute_difference_as_percent_of_the_mean_size": 20.4, "mean_absolute_difference_in_changes_between_members_as_percent_of_their_mean_size": 23.1}}}, {"quantity": "the saddle's energy from the gas, in eV", "methods_and_checks": ["Plane-wave PAW DFT on slabs in the DFT code, with no zero-point terms. A learned potential proposed the structures, r²SCAN+rVV10 converged them, and any other method is a single point on those. Where 17 saddles from the same search were set against experiments, mostly for small molecules on silicon and metals, r²SCAN+rVV10's energy from the gas was off by 0.38 eV on average (70% of their mean size), and too low in 16. Against seven measured activation energies of eliminations from silanes, halodisilanes and germanes in the gas, r²SCAN+rVV10 with zero-point terms was off by 0.18 eV on average (8%), and missed our mark on the changes between like reactions (0.28 eV off, or about 100% of their mean size). On those molecules ωB97M-V (7%) and CCSD(T) (5%) met our marks. The highest step of one atom's removal didn't predict the measured activation energies of eight whole etches of Si and SiO₂, and missed our mark. Three of those, all by halogens or their atoms, had a stage for which no path to a stable product was found, and the other five were off by 0.8 eV on average (about 80%). RPBE has no dispersion term, so can put a state that dispersion binds, as it does a large adsorbed molecule, far too high. The methods' agreement is therefore also counted without it. A value “on a cluster” is a hybrid's on the slab, corrected to the named method on a cluster that is cut from it, and so isn't independent of that hybrid's."], "members": [{"member": "F", "r²SCAN+rVV10": 1.43, "CCSD(T) on a cluster": 1.73, "HSE06-D3(BJ)": 1.59, "rev-vdW-DF2": 1.46, "RPBE": 1.99, "ωB97M-V": 1.59}, {"member": "H", "r²SCAN+rVV10": 1.65, "CCSD(T) on a cluster": 1.94, "HSE06-D3(BJ)": 1.75, "rev-vdW-DF2": 1.63, "RPBE": 2.09, "ωB97M-V": 1.81}], "agreement": {"margin": 0.03, "all methods but CCSD(T) on a cluster and RPBE": {"on_each_member's_sign": {"agree": 2, "disagree": 0}, "on_each_pair's_order": {"agree": 1, "disagree": 0}}, "all methods": {"on_each_member's_sign": {"agree": 2, "disagree": 0}, "on_each_pair's_order": {"agree": 1, "disagree": 0}}, "HSE06-D3(BJ) against r²SCAN+rVV10": {"on_each_member's_sign": {"agree": 2, "disagree": 0}, "on_each_pair's_order": {"agree": 1, "disagree": 0}, "mean_difference": 0.13, "mean_absolute_difference_as_percent_of_the_mean_size": 8.4, "mean_absolute_difference_in_changes_between_members_as_percent_of_their_mean_size": 27.3}, "rev-vdW-DF2 against r²SCAN+rVV10": {"on_each_member's_sign": {"agree": 2, "disagree": 0}, "on_each_pair's_order": {"agree": 1, "disagree": 0}, "mean_difference": 0.005, "mean_absolute_difference_as_percent_of_the_mean_size": 1.6, "mean_absolute_difference_in_changes_between_members_as_percent_of_their_mean_size": 22.7}, "ωB97M-V against r²SCAN+rVV10": {"on_each_member's_sign": {"agree": 2, "disagree": 0}, "on_each_pair's_order": {"agree": 1, "disagree": 0}, "mean_difference": 0.16, "mean_absolute_difference_as_percent_of_the_mean_size": 10.4, "mean_absolute_difference_in_changes_between_members_as_percent_of_their_mean_size": 0.0}, "CCSD(T) on a cluster against r²SCAN+rVV10": {"on_each_member's_sign": {"agree": 2, "disagree": 0}, "on_each_pair's_order": {"agree": 1, "disagree": 0}, "mean_difference": 0.295, "mean_absolute_difference_as_percent_of_the_mean_size": 19.2, "mean_absolute_difference_in_changes_between_members_as_percent_of_their_mean_size": 4.5}, "RPBE against r²SCAN+rVV10": {"on_each_member's_sign": {"agree": 2, "disagree": 0}, "on_each_pair's_order": {"agree": 1, "disagree": 0}, "mean_difference": 0.5, "mean_absolute_difference_as_percent_of_the_mean_size": 32.5, "mean_absolute_difference_in_changes_between_members_as_percent_of_their_mean_size": 54.5}}}, {"quantity": "the adsorption energy, in eV", "methods_and_checks": ["Plane-wave PAW DFT on slabs in the DFT code, with no zero-point terms. A learned potential proposed the structures, r²SCAN+rVV10 converged them, and any other method is a single point on those. Where 17 saddles from the same search were set against experiments, mostly for small molecules on silicon and metals, r²SCAN+rVV10's energy from the gas was off by 0.38 eV on average (70% of their mean size), and too low in 16. Against seven measured activation energies of eliminations from silanes, halodisilanes and germanes in the gas, r²SCAN+rVV10 with zero-point terms was off by 0.18 eV on average (8%), and missed our mark on the changes between like reactions (0.28 eV off, or about 100% of their mean size). On those molecules ωB97M-V (7%) and CCSD(T) (5%) met our marks. The highest step of one atom's removal didn't predict the measured activation energies of eight whole etches of Si and SiO₂, and missed our mark. Three of those, all by halogens or their atoms, had a stage for which no path to a stable product was found, and the other five were off by 0.8 eV on average (about 80%). RPBE has no dispersion term, so can put a state that dispersion binds, as it does a large adsorbed molecule, far too high. The methods' agreement is therefore also counted without it. A value “on a cluster” is a hybrid's on the slab, corrected to the named method on a cluster that is cut from it, and so isn't independent of that hybrid's."], "members": [{"member": "F", "r²SCAN+rVV10": -0.21, "CCSD(T) on a cluster": -0.2, "HSE06-D3(BJ)": -0.21, "rev-vdW-DF2": -0.19, "RPBE": -0.01, "ωB97M-V": -0.21}, {"member": "H", "r²SCAN+rVV10": -0.11, "CCSD(T) on a cluster": -0.11, "HSE06-D3(BJ)": -0.11, "rev-vdW-DF2": -0.1, "RPBE": 0.09, "ωB97M-V": -0.12}], "agreement": {"margin": 0.03, "all methods but CCSD(T) on a cluster and RPBE": {"on_each_member's_sign": {"agree": 2, "disagree": 0}, "on_each_pair's_order": {"agree": 1, "disagree": 0}}, "all methods": {"on_each_member's_sign": {"agree": 0, "disagree": 1, "too_close_to_tell": 1}, "on_each_pair's_order": {"agree": 1, "disagree": 0}}, "HSE06-D3(BJ) against r²SCAN+rVV10": {"on_each_member's_sign": {"agree": 2, "disagree": 0}, "on_each_pair's_order": {"agree": 1, "disagree": 0}, "mean_difference": 0.0, "mean_absolute_difference_as_percent_of_the_mean_size": 0.0, "mean_absolute_difference_in_changes_between_members_as_percent_of_their_mean_size": 0.0}, "rev-vdW-DF2 against r²SCAN+rVV10": {"on_each_member's_sign": {"agree": 2, "disagree": 0}, "on_each_pair's_order": {"agree": 1, "disagree": 0}, "mean_difference": 0.015, "mean_absolute_difference_as_percent_of_the_mean_size": 9.4, "mean_absolute_difference_in_changes_between_members_as_percent_of_their_mean_size": 10.0}, "ωB97M-V against r²SCAN+rVV10": {"on_each_member's_sign": {"agree": 2, "disagree": 0}, "on_each_pair's_order": {"agree": 1, "disagree": 0}, "mean_difference": -0.005, "mean_absolute_difference_as_percent_of_the_mean_size": 3.1, "mean_absolute_difference_in_changes_between_members_as_percent_of_their_mean_size": 10.0}, "CCSD(T) on a cluster against r²SCAN+rVV10": {"on_each_member's_sign": {"agree": 2, "disagree": 0}, "on_each_pair's_order": {"agree": 1, "disagree": 0}, "mean_difference": 0.005, "mean_absolute_difference_as_percent_of_the_mean_size": 3.1, "mean_absolute_difference_in_changes_between_members_as_percent_of_their_mean_size": 10.0}, "RPBE against r²SCAN+rVV10": {"on_each_member's_sign": {"agree": 0, "disagree": 1, "too_close_to_tell": 1}, "on_each_pair's_order": {"agree": 1, "disagree": 0}, "mean_difference": 0.2, "mean_absolute_difference_as_percent_of_the_mean_size": 125.0, "mean_absolute_difference_in_changes_between_members_as_percent_of_their_mean_size": 0.0}}}, {"quantity": "the reaction energy, in eV", "methods_and_checks": ["Plane-wave PAW DFT on slabs in the DFT code, with no zero-point terms. A learned potential proposed the structures, r²SCAN+rVV10 converged them, and any other method is a single point on those. Where 17 saddles from the same search were set against experiments, mostly for small molecules on silicon and metals, r²SCAN+rVV10's energy from the gas was off by 0.38 eV on average (70% of their mean size), and too low in 16. Against seven measured activation energies of eliminations from silanes, halodisilanes and germanes in the gas, r²SCAN+rVV10 with zero-point terms was off by 0.18 eV on average (8%), and missed our mark on the changes between like reactions (0.28 eV off, or about 100% of their mean size). On those molecules ωB97M-V (7%) and CCSD(T) (5%) met our marks. The highest step of one atom's removal didn't predict the measured activation energies of eight whole etches of Si and SiO₂, and missed our mark. Three of those, all by halogens or their atoms, had a stage for which no path to a stable product was found, and the other five were off by 0.8 eV on average (about 80%). RPBE has no dispersion term, so can put a state that dispersion binds, as it does a large adsorbed molecule, far too high. The methods' agreement is therefore also counted without it. A value “on a cluster” is a hybrid's on the slab, corrected to the named method on a cluster that is cut from it, and so isn't independent of that hybrid's."], "members": [{"member": "F", "r²SCAN+rVV10": -0.26, "CCSD(T) on a cluster": -0.2, "HSE06-D3(BJ)": -0.09, "rev-vdW-DF2": -0.16, "RPBE": 0.4, "ωB97M-V": -0.31}, {"member": "H", "r²SCAN+rVV10": 0.09, "CCSD(T) on a cluster": 0.17, "HSE06-D3(BJ)": 0.23, "rev-vdW-DF2": 0.15, "RPBE": 0.64, "ωB97M-V": 0.05}], "agreement": {"margin": 0.03, "all methods but CCSD(T) on a cluster and RPBE": {"on_each_member's_sign": {"agree": 2, "disagree": 0}, "on_each_pair's_order": {"agree": 1, "disagree": 0}}, "all methods": {"on_each_member's_sign": {"agree": 1, "disagree": 1}, "on_each_pair's_order": {"agree": 1, "disagree": 0}}, "HSE06-D3(BJ) against r²SCAN+rVV10": {"on_each_member's_sign": {"agree": 2, "disagree": 0}, "on_each_pair's_order": {"agree": 1, "disagree": 0}, "mean_difference": 0.155, "mean_absolute_difference_as_percent_of_the_mean_size": 88.6, "mean_absolute_difference_in_changes_between_members_as_percent_of_their_mean_size": 8.6}, "rev-vdW-DF2 against r²SCAN+rVV10": {"on_each_member's_sign": {"agree": 2, "disagree": 0}, "on_each_pair's_order": {"agree": 1, "disagree": 0}, "mean_difference": 0.08, "mean_absolute_difference_as_percent_of_the_mean_size": 45.7, "mean_absolute_difference_in_changes_between_members_as_percent_of_their_mean_size": 11.4}, "ωB97M-V against r²SCAN+rVV10": {"on_each_member's_sign": {"agree": 2, "disagree": 0}, "on_each_pair's_order": {"agree": 1, "disagree": 0}, "mean_difference": -0.045, "mean_absolute_difference_as_percent_of_the_mean_size": 25.7, "mean_absolute_difference_in_changes_between_members_as_percent_of_their_mean_size": 2.9}, "CCSD(T) on a cluster against r²SCAN+rVV10": {"on_each_member's_sign": {"agree": 2, "disagree": 0}, "on_each_pair's_order": {"agree": 1, "disagree": 0}, "mean_difference": 0.07, "mean_absolute_difference_as_percent_of_the_mean_size": 40.0, "mean_absolute_difference_in_changes_between_members_as_percent_of_their_mean_size": 5.7}, "RPBE against r²SCAN+rVV10": {"on_each_member's_sign": {"agree": 1, "disagree": 1}, "on_each_pair's_order": {"agree": 1, "disagree": 0}, "mean_difference": 0.605, "mean_absolute_difference_as_percent_of_the_mean_size": 345.7, "mean_absolute_difference_in_changes_between_members_as_percent_of_their_mean_size": 31.4}}}]}